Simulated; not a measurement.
{"formula": "K3Ac3HfS8", "space_group": "R-3m", "property": "orbital make-up of the electronic states", "method": {"name": "r²SCAN+rVV10, with Löwdin's projections of the states", "program": "our DFT code", "known_error": "In our tests on 61 crystals, our DFT code and VASP agreed within 0.05 eV on a centre and 1 point on a share nine times in ten, but another choice of orbitals often changes a share by 10 to 60% of itself, and typically moves a centre by 0.1 eV, or by 0.3 for an early metal's d and 0.7 for a metal's p."}, "notes": ["Our DFT code projects the states on free atoms' orbitals, made orthogonal by Löwdin's method, and our own script averages over energy, so counts and shares are approximate.", "A shell's centre is the mean energy of the middle 80% of its filled states, over all its element's atoms, and its marks are the means around their 10% and 90% points. Its count includes its share of the bonds, so a formally empty shell has one too.", "Energies are from the valence-band top, and states are counted down to −12 eV, or −17 for K 3p, Ac 6d, Hf 5d and S 3p. A shell may have gaps between its marks, so its centre is a mean and needn't be a level. Weight in a distant band can pull a mark far out, and the centre too.", "The shares of the highest filled and the lowest empty state are means over any states that are degenerate with them. Those within 0.3 eV can differ, since a flatter band nearby can outweigh that state.", "The rest of the states lies in shells that aren't named, such as most elements' outer s, or in no orbital, as between the atoms. Most metals' empty p shells aren't projected on, so their neighbours' counts and shares take in part of that weight.", "The d shell of Ac is wide enough to take in part of the neighbours' states, so its weight in the filled states can be too high.", "The f shell of Ac is empty in the free atom, so its count is mixed in from other states, and its weight in the filled states depends much on the projection.", "These states are calculated without spin–orbit coupling, which would split Hf 5d.", "The remaining notes are on the crystal's structure and ground state.", "The gap in r²SCAN+rVV10 is typically 20 to 30% too narrow, by our tests."], "structure": {"cell": {"a": 8.521, "c": 22.055}, "sites": [["K", "9d", 0.5, 0, 0.5], ["Ac", "9e", 0.5, 0, 0], ["Hf", "3a", 0, 0, 0], ["S", "6c", 0, 0, 0.2594], ["S", "18h", 0.1463, 0.8537, 0.0658]], "relaxed_in": "r²SCAN+rVV10", "starting_structure": "a calculated one from the Alexandria database"}, "values": {"filled_shells": {"K 3p": {"electrons_per_atom": 6.0, "centre_eV": -12.42, "lower_mark_eV": -12.5, "upper_mark_eV": -12.2}, "Ac 6d": {"electrons_per_atom": 1.7, "centre_eV": null, "lower_mark_eV": null, "upper_mark_eV": -0.7}, "Ac 5f": {"electrons_per_atom": 0.5, "centre_eV": -1.94, "lower_mark_eV": -10.2, "upper_mark_eV": -0.2}, "Hf 5d": {"electrons_per_atom": 2.5, "centre_eV": null, "lower_mark_eV": null, "upper_mark_eV": -1.2}, "S 3p": {"electrons_per_atom": 4.8, "centre_eV": -1.17, "lower_mark_eV": -2.4, "upper_mark_eV": -0.2}}, "shares_within_0.3_eV_of_the_valence_band_top_percent": {"S 3p": 90, "Ac 5f": 4, "Ac 6d": 2, "the rest": 4}, "shares_within_0.3_eV_of_the_conduction_band_bottom_percent": {"Ac 6d": 51, "Hf 5d": 24, "S 3p": 12, "Ac 5f": 1, "the rest": 11}, "shares_of_the_highest_filled_state_percent": {"S 3p": 91, "Ac 5f": 6, "the rest": 3}, "shares_of_the_lowest_empty_state_percent": {"Ac 6d": 55, "Hf 5d": 23, "S 3p": 11, "the rest": 12}}, "ground_state": {"method": "r²SCAN+rVV10", "program": "our DFT code", "energy_above_hull_meV_per_atom": 55, "magnetic_order": "none"}, "notes_on_the_results": {"notes": ["Part of Ac 6d lies far down, among the s bands, which pull its lower mark down to −11.2 eV, and can pull its centre too, which comes out at −3.18 eV, so neither is given as a value.", "Part of Hf 5d lies far down, among the s bands, which pull its lower mark down to −10.0 eV, and can pull its centre too, which comes out at −2.57 eV, so neither is given as a value.", "The highest energy at which K 3p holds most of the states is −12.34 eV, and the next band begins 0.60 eV above that."]}, "run_times": {"this_property": ["Our DFT code, r²SCAN+rVV10 single point with density of states (15 atoms, 4×4×4 k-mesh, 8×8×8 k-mesh for the density of states): 64 s on 16 vCPUs (Intel Xeon)."]}}